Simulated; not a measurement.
{"formula": "HfTe2", "space_group": "P-3m1", "property": "electric field gradients and quadrupole couplings", "method": {"name": "r²SCAN+rVV10", "program": "dft", "known_error": "In our tests on 74 crystals, 83 quadrupole couplings of various elements lay typically 10% from the measured ones, and within 25% four times in five, though small ones can be far off."}, "notes": ["The gradients are for atoms at rest. Vzz is the tensor's principal value of largest size. A coupling is the size of eQVzz/h, for the isotope's tabulated quadrupole moment Q (Stone, IAEA, INDC(NDS)-0833, 2021).", "Spin–orbit coupling is left out, which can move the gradients at and beside Hf and Te. In our tests it moved some heavy elements' by next to nothing, and Bi's in Bi₂Se₃ by over half."], "caution": "Some of these results are doubtful; see the notes after them.", "structure": {"cell": {"a": 3.977, "c": 6.757}, "sites": [["Hf", "1a", 0, 0, 0], ["Te", "2d", "1/3", "2/3", 0.258]], "relaxed_in": "r²SCAN+rVV10", "starting_structure": "a calculated one from the Materials Project"}, "values": {"sites": {"Hf": {"Vzz_1e21_V_per_m2": -10.0, "asymmetry": 0.0, "Vzz_axis": "along c", "isotope": "177Hf", "quadrupole_coupling_size_MHz": 819, "highest_NQR_line_MHz": 175}, "Te": {"Vzz_1e21_V_per_m2": -2.66, "asymmetry": 0.0}}}, "ground_state": {"method": "r²SCAN+rVV10", "program": "dft", "energy_above_hull_meV_per_atom": 0, "magnetic_order": "none"}, "notes_on_the_results": {"notes": ["At Te, a coarser mesh of k-points may change the gradient by up to a quarter, or by 0.04 × 10²¹ V/m² where it is small.", "The remaining notes are on the crystal's structure and ground state.", "Spin–orbit coupling takes the ground state's density of states at the Fermi level from 0.12 to 0.21 per eV per atom."]}, "run_times": {"this_property": ["r²SCAN+rVV10 single point with electric field gradients, 2 runs (3 atoms): 7 s (4,356 k-points) and 26 s (12,150 k-points) on 16 vCPUs."]}}